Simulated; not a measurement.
{"formula": "K3Sn(HF2)F6", "space_group": "C2/c", "property": "refractive index and optical absorption", "method": {"name": "r²SCAN by independent particles, moved to HSE06's gap, without excitons, local fields, phonons or spin–orbit coupling", "program": "dft", "known_error": "In our tests on 54 crystals with direct gaps over 1.2 eV, it missed the refractive index measured below the gap by 3% on average, while Abbe numbers were about a quarter too high, and absorption near the edge was often only half the measured."}, "notes": ["The onsets rest on HSE06's gap, which is too narrow in such halides, and leave out excitons, which lower a real edge and so take back part of that error. In our tests on five, that gap lay from 1.5 eV under the measured edge of absorption to 0.3 above it.", "The remaining notes are on the crystal's structure and ground state.", "The gap of a halide in r²SCAN is typically 25 to 35% too narrow, by our tests."], "structure": {"cell": {"a": 8.911, "b": 13.764, "c": 6.835, "beta": 86.55}, "sites": [["K", "4e", 0, 0.1502, 0.25], ["K", "8f", 0.2196, 0.3988, 0.2865], ["Sn", "4e", 0, 0.6798, 0.25], ["H", "4a", 0, 0, 0], ["F", "4e", 0, 0.5369, 0.25], ["F", "4e", 0, 0.8231, 0.25], ["F", "8f", 0.0365, 0.3179, 0.0335], ["F", "8f", 0.1249, 0.0149, 0.0046], ["F", "8f", 0.2181, 0.3168, 0.6794]], "relaxed_in": "r²SCAN", "starting_structure": "a measured one from the Crystallography Open Database"}, "values": {"refractive_index_at_long_wavelengths": 1.38, "electronic_permittivity": 1.91, "refractive_index_at_589_nm": 1.39, "refractive_index_at_589_nm_by_polarisation": {"along c": 1.38, "along b": 1.38, "along a": 1.4}, "birefringence_at_long_wavelengths": 0.017, "birefringence_at_589_nm": 0.017, "abbe_number": 100, "onset_of_direct_absorption_at_1_per_μm_eV": 8.24, "onset_above_band_gap_eV": 0.43, "onset_of_direct_absorption_at_10_per_μm_eV": 8.8, "direct_absorption_at_589_nm_per_μm": 0, "efficiency_of_an_ideal_solar_cell_0.5_μm_thick_by_direct_absorption_percent": 0.0}, "ground_state": {"method": "r²SCAN", "program": "dft", "energy_above_hull_meV_per_atom": 0, "magnetic_order": "none"}, "notes_on_the_results": {"notes": ["Every transition is moved up by 1.46 eV, which makes the least direct gap 7.81 eV, as in HSE06. That is also its band gap.", "The transition across r²SCAN's least direct gap, at Γ, is forbidden or nearly so: its Kane energy 2|p|²/m is under 0.01 eV. The first transition at that point whose mean Kane energy is 1 eV or more lies 0.54 eV higher.", "Direct absorption that is under 1 per μm, but can still matter in a thick piece, begins at the least direct gap of 7.81 eV.", "Some polarisation reaches 1 per μm at 8.06 eV, and at 8.33 eV all of them do, a spread of 0.27 eV. The first polarisation lies at 10° from a and the last along b, 90° apart.", "Up to 15 eV, the mean ε₂, smoothed, has peaks of 1.2 at 9.7 eV, 1.8 at 11.5 eV and 1.6 at 13.7 eV."]}, "run_times": {"this_property": ["HSE06 single point with band energies (26 atoms, 3×3×3 k-mesh, bands at 5 k-points): 45 s on 16 vCPUs (AMD EPYC).", "r²SCAN single point with independent-particle optics (26 atoms, 48 k-points, 92 empty bands): 14 min on 4 vCPUs (AMD EPYC).", "r²SCAN single point with independent-particle optics (26 atoms, 48 k-points, 1 k-point for the optics, 58 empty bands): 15 s on 16 vCPUs (AMD EPYC).", "Together these used 73 vCPU-minutes."]}}